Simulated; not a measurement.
{"formula": "ScCoGe", "space_group": "P-62m", "property": "electric field gradients and quadrupole couplings", "method": {"name": "r²SCAN", "program": "dft", "known_error": "In our tests on 74 crystals, none a known magnet or with a U, 83 quadrupole couplings lay typically 10% from the measured ones, but small ones can be far off, and in four salts with nearly degenerate d orbitals Fe's Mössbauer splittings were mostly 1.6 to 3 times too large."}, "notes": ["The gradients are for atoms at rest. Vzz is the tensor's principal value of largest size. A coupling is the size of eQVzz/h, for the isotope's tabulated quadrupole moment Q (Stone, IAEA, INDC(NDS)-0833, 2021). A site's number counts its element's sites in the structure's order.", "The remaining notes are on the crystal's structure and ground state.", "r²SCAN puts the magnetic metals Cr, Fe and Co too low in energy beside many of their compounds, so one that has been made can seem unstable, most of all where that element is among its competing phases.", "r²SCAN can give a metal moments that are too large, or that the real one lacks, and can choose the wrong order."], "caution": "Some of these results are doubtful; see the notes after them.", "values": {"sites": {"Sc": {"Vzz_1e21_V_per_m2": -0.92, "asymmetry": 0.42, "Vzz_axis": "at right angles to c", "isotope": "45Sc", "quadrupole_coupling_size_MHz": 4.89, "highest_NQR_line_MHz": 1.03}, "Co": {"Vzz_1e21_V_per_m2": -5.55, "asymmetry": 0.78, "isotope": "59Co", "quadrupole_coupling_size_MHz": 56.3, "highest_NQR_line_MHz": 11.3}, "Ge1": {"Vzz_1e21_V_per_m2": 1.53, "asymmetry": 0.79, "isotope": "73Ge", "quadrupole_coupling_size_MHz": 7.25, "highest_NQR_line_MHz": 1.15}, "Ge2": {"Vzz_1e21_V_per_m2": -4.1, "asymmetry": 0.09, "isotope": "73Ge", "quadrupole_coupling_size_MHz": 19.4, "highest_NQR_line_MHz": 3.23}}}, "structure": {"cell": {"a": 6.617, "c": 3.705}, "sites": [["Sc", "3f", 0.4149, 0, 0], ["Co", "3g", 0.7573, 0, 0.5], ["Ge", "1a", 0, 0, 0], ["Ge", "2d", "1/3", "2/3", 0.5]], "relaxed_in": "r²SCAN", "starting_structure": "a calculated one from the Open Quantum Materials Database"}, "ground_state": {"method": "r²SCAN", "program": "dft", "energy_above_hull_meV_per_atom": 21, "magnetic_order": "ferrimagnetic", "kind_of_order_is_decided_in_this_method": false}, "notes_on_the_results": {"notes": ["At Co, Ge1 and Ge2, a coarser mesh of k-points may change the gradient by up to a quarter, or by 0.04 × 10²¹ V/m² where it is small.", "The gradients are those of the magnetic state, whose order, uneven filling of the orbitals or slight distortion can give a site a gradient or an asymmetry that the structure's symmetry forbids. Where it makes a site's atoms differ, the largest is given. Vzz runs from −0.92 to −0.71 at Sc and from −5.55 to +2.94 at Co. An NQR line leaves out the hyperfine field of that order, which would split it.", "The remaining notes are on the crystal's structure and ground state.", "The crystal lies 21 meV per atom above another structure of this formula, one from the Materials Project in space group Pnma.", "The magnetic order is undecided, since the lowest states are too close to rank with confidence.", "A non-collinear magnetic order, of which none was calculated, is likely to be lower.", "In its magnetic order, a distortion shifts atoms by up to 0.01 Å, which is averaged out in the structure that is given."]}, "run_times": {"this_property": ["r²SCAN single point with electric field gradients, 2 runs (9 atoms, spin-polarised): 73 s (1,296 k-points) and 3.6 min (2,880 k-points) on 16 vCPUs (AMD EPYC)."]}}